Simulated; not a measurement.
{"formula": "BaMg2Ag", "space_group": "R3m", "property": "relaxed structure and formation energy", "method": {"name": "r²SCAN", "program": "dft", "known_error": "On alloys and other crystals with few anions or none in our tests, it missed measured formation enthalpies by 0.05 eV per atom and volumes by 1.5% on average. Its competing phases and elements may have used any of our builds. Put on one zero, their energies agreed within 0.13 meV per atom in nine of ten, but about one magnetic run in fifty ended in another state."}, "notes": ["A learned potential took the relaxation's first steps, and DFT finished it. No distortion of lower symmetry was looked for, except any that an order of spins or orbitals brings, so the crystal may be unstable against one.", "The hull is built from a list of measured and predicted phases of these elements, in the same method. Most of those were relaxed by a learned potential and then loosely by DFT, which in a few left the potential's cell as it was.", "In our tests the cohesive energies of 22 transition metals missed by 0.4 eV per atom on average, and a compound carries its elements' errors in proportion.", "The states at the Fermi level are averaged over about 0.1 eV.", "A label such as Mg1 counts that element's sites, in the structure's order.", "The formation energy is relative to bcc Ba, hcp Mg and fcc Ag."], "caution": "Some of these results are doubtful; see the notes after them.", "values": {"formation_energy_eV_per_atom": -0.124, "energy_above_hull_meV_per_atom": 66, "cohesive_energy_eV_per_atom": 2.21, "band_gap_eV": 0.0, "states_at_fermi_level_per_eV_per_atom": 0.58, "unenhanced_sommerfeld_coefficient_mJ_per_K2_per_mol_of_atoms": 1.37, "density_g_per_cm3": 3.87, "volume_Å3_per_atom": 31.55, "magnetic_order": "ferromagnetic", "kind_of_order_is_decided_in_this_method": false, "net_moment_μB_per_formula_unit": 0.28, "dimensions_of_bonding": 3, "is_polar": true, "nearest_neighbours_Å": {"Mg–Ag": 2.85, "Mg–Mg": 2.99, "Ba–Ag": 3.38}, "neighbours": {"Ba": "4 Ag (1 at 3.38 and 3 at 3.85 Å) and 7 Mg (1 at 3.50, 3 at 3.77 and 3 at 3.86 Å)", "Mg1": "3 Mg at 2.99 Å, 3 Ag at 2.99 Å and 4 Ba (1 at 3.50 and 3 at 3.77 Å)", "Mg2": "3 Ag at 2.85 Å, 3 Mg at 2.99 Å and 3 Ba at 3.86 Å", "Ag": "6 Mg (3 at 2.85 and 3 at 2.99 Å) and 4 Ba (1 at 3.38 and 3 at 3.85 Å)"}, "lowest_mixture_of_other_formulas": [{"formula": "BaMg4Ag2", "space_group": "P4_2/mnm", "share_of_atoms": 0.583, "formation_energy_eV_per_atom": -0.191, "structure_is_from": "Alexandria"}, {"formula": "BaMg2", "space_group": "P6_3/mmc", "share_of_atoms": 0.25, "formation_energy_eV_per_atom": -0.097, "structure_is_from": "the Materials Project"}, {"formula": "BaAg", "space_group": "Pnma", "share_of_atoms": 0.167, "formation_energy_eV_per_atom": -0.267, "structure_is_from": "the Materials Project"}], "energy_above_that_mixture_meV_per_atom": 56}, "structure": {"cell": {"a": 4.938, "c": 17.931}, "sites": [["Ba", "3a", 0, 0, 0], ["Mg", "3a", 0, 0, 0.1955], ["Mg", "3a", 0, 0, 0.4787], ["Ag", "3a", 0, 0, 0.8113]], "relaxed_in": "r²SCAN", "before_relaxation": {"source": "a calculated one from the Alexandria database", "space_group": "R3m", "cell": {"a": 4.938, "c": 18.032}, "sites": [["Ba", "3a", 0, 0, 0], ["Mg", "3a", 0, 0, 0.1971], ["Mg", "3a", 0, 0, 0.4775], ["Ag", "3a", 0, 0, 0.8078]]}}, "notes_on_the_results": {"notes": ["The crystal lies 66 meV per atom above another structure of this formula, one from Alexandria in space group Cmcm. That structure has a formation energy of −0.190 eV per atom and 29.4 Å³ per atom, and is listed with 8 atoms in its primitive cell. On its own mesh of k-points, that structure's gap is zero in r²SCAN.", "The magnetic order is undecided, since no order with opposed spins was tried. DFT often gives a metal weak moments that the real one lacks, so this one's may not be real."]}, "run_times": {"relaxation_and_ground_state": ["The learned potential PET-MAD, first guess at the structure, which DFT may not use (4 atoms): 20 s on 4 vCPUs (AMD EPYC).", "r²SCAN single point, 4 runs (4 atoms): from 5 s (245 k-points, light settings) to 15 s (108 k-points, spin-polarised) on 4 vCPUs, summing to 41 s.", "r²SCAN relaxation (4 atoms, 320 k-points, spin-polarised, 5 steps): 32 s on 4 vCPUs (AMD EPYC).", "r²SCAN relaxation, 2 runs (4 atoms, 1,936 k-points): 27 s (6 steps) and 39 s (spin-polarised, 4 steps) on 16 vCPUs (Intel Xeon).", "r²SCAN single point with band energies (4 atoms, 1,936 k-points, bands at 209 k-points, spin-polarised): 49 s on 16 vCPUs (Intel Xeon).", "Together these used 37 vCPU-minutes."]}}